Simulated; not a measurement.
{"formula": "AgCuO2", "space_group": "C2", "property": "Bader charges", "method": {"name": "r²SCAN+U (U = 3 eV on Cu), with Bader's analysis of the density", "program": "our DFT code", "known_error": "In our tests on over 100 crystals, our DFT code's and VASP's mean charges of an element differed by 0.01 e in the median, and by about 0.3 e at most, in perchlorates, where our DFT code's match a calculation with all the electrons."}, "notes": ["A Bader charge is not an oxidation state: in a salt it's usually smaller, and in an alloy it also counts how the atoms share the space.", "Our own script averages the atoms' charges, and gives any maximum of the density on a bond between two like atoms of a non-metal or metalloid to those atoms.", "The remaining notes are on the crystal's structure and ground state.", "r²SCAN+U can choose the wrong magnetic order, or give one to a crystal that really has none.", "Where Cu is beyond divalent, the gap and the moments can be false: r²SCAN with a U gave both to LaCuO₃, whose films are paramagnetic metals (Wang et al., arXiv:2504.07369, 2025)."], "caution": "The crystal's structure or ground state is in some doubt; see the notes after the results.", "structure": {"cell": {"a": 11.334, "b": 4.498, "c": 4.176, "beta": 109.89}, "sites": [["Ag", "4c", 0.1256, 0, 0.375], ["Cu", "4c", 0.1246, 0.5049, 0.8723], ["O", "2a", 0, 0.2822, 0], ["O", "2b", 0, 0.7074, 0.5], ["O", "4c", 0.2497, 0.2611, 0.2052]], "relaxed_in": "r²SCAN+U (U = 3 eV on Cu)", "starting_structure": "a calculated one from the Alexandria database"}, "values": {"mean_charges_e": {"Ag": 0.9, "Cu": 1.12, "O": -1.01}, "mean_basin_volumes_Å3": {"Ag": 16.5, "Cu": 10.8, "O": 11.4}}, "ground_state": {"method": "r²SCAN+U", "program": "our DFT code", "energy_above_hull_meV_per_atom": 36, "magnetic_order": "antiferromagnetic"}, "notes_on_the_results": {"notes": ["The remaining notes are on the crystal's structure and ground state.", "The crystal's relaxation began in space group I4_122 with 8 atoms in the primitive cell, and didn't keep that symmetry.", "Another structure of this formula, one from the Materials Project in space group P2/m, lies 18 meV per atom below the crystal.", "The crystal has moments on Ag, which has no U, and in our tests on such compounds so narrow a gap in r²SCAN+U was typically a seventh of HSE06's."]}, "run_times": {"this_property": ["Our DFT code, r²SCAN+U single point with Bader charges (16 atoms, 240 k-points, spin-polarised): 1.8 min on 16 vCPUs (Intel Xeon)."]}}